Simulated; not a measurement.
{"formula": "C8H18N4O6", "space_group": "P2_1/c", "property": "spin–orbit splittings at the band edges", "method": {"name": "r²SCAN with spin–orbit coupling", "program": "dft", "known_error": "In our tests on 11 semiconductors with no atom heavier than tellurium, r²SCAN's split-off energies were typically 5% under the measured ones (in Carrier and Wei, arXiv:cond-mat/0403409), while its gaps are usually too narrow, and its spin splittings have had only one test against measurement (Sakano et al., arXiv:1205.3005)."}, "notes": ["The bands, and so the gap, were made self-consistent with spin–orbit coupling, with no atom moved.", "The crystal has an inversion, which with time reversal keeps every level twofold, so no band's spins are split.", "The remaining notes are on the crystal's structure and ground state.", "In a crystal of molecules, the gap in r²SCAN+rVV10 was typically 35 to 45% narrower than by G₀W₀ in our tests."], "values": {"r²SCAN_gap_without_the_coupling_eV": 3.43, "r²SCAN_gap_with_the_coupling_eV": 3.43, "valence_top_at": "Γ", "conduction_bottom_at": "Γ", "valence_spin_splitting_meV": 0, "valence_spin_splitting_coefficient_α_eV_Å": 0, "conduction_spin_splitting_meV": 0, "conduction_spin_splitting_coefficient_α_eV_Å": 0}, "structure": {"cell": {"a": 3.635, "b": 13.124, "c": 12.589, "beta": 102.65}, "sites": [["C", "4e", 0.0195, 0.2076, 0.3712], ["C", "4e", 0.0526, 0.5393, 0.4602], ["C", "4e", 0.3551, 0.736, 0.8069], ["C", "4e", 0.3473, 0.0697, 0.6669], ["H", "4e", 0.0655, 0.6334, 0.283], ["H", "4e", 0.116, 0.1037, 0.6077], ["H", "4e", 0.1872, 0.7079, 0.0777], ["H", "4e", 0.1801, 0.2216, 0.8853], ["H", "4e", 0.2136, 0.1447, 0.3971], ["H", "4e", 0.237, 0.017, 0.7187], ["H", "4e", 0.3297, 0.6292, 0.6862], ["H", "4e", 0.3596, 0.6695, 0.4527], ["H", "4e", 0.4727, 0.5278, 0.8774], ["O", "4e", 0.0871, 0.0332, 0.1375], ["O", "4e", 0.2893, 0.607, 0.5079], ["O", "4e", 0.4711, 0.7486, 0.4087], ["N", "4e", 0.152, 0.6935, 0.2429], ["N", "4e", 0.4457, 0.6484, 0.7644]], "relaxed_in": "r²SCAN+rVV10", "starting_structure": "a measured one from the Crystallography Open Database"}, "ground_state": {"method": "r²SCAN+rVV10", "program": "dft", "energy_above_hull_meV_per_atom": 127, "magnetic_order": "none"}, "notes_on_the_results": {"notes": ["Without the coupling, neither edge is a threefold level that lies clear of the other bands, so no split-off energy is given.", "The remaining notes are on the crystal's structure and ground state.", "Its volume ends 6% smaller than in the measured structure from which it began. The calculation leaves out thermal and zero-point expansion."]}, "run_times": {"this_property": ["r²SCAN single point, 2 runs (72 atoms): 12 s (16 k-points) and 19 s (72 k-points) on 16 vCPUs.", "r²SCAN single point with band energies, 2 runs (72 atoms, 16 k-points): 7 s (bands at 5 k-points) and 24 s (bands at 74 k-points) on 16 vCPUs.", "r²SCAN+SOC single point with band energies (72 atoms, 16 k-points, with a search for the band edges over many further k-points): 28 s on 16 vCPUs (Intel Xeon).", "Together these used 24 vCPU-minutes."]}}